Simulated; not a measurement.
{"step": "SiH2F2* → SiH2F* + F*", "face": "Pt(111)", "about": "Part of a network of reactions for the thermal atomic layer deposition of Pt on itself. The slab was cut from the crystal at rev-vdW-DF2's lattice (a = 3.954 Å), and is 6.8 Å thick, with its lowest 50% of atoms held. In rev-vdW-DF2's tests of this slab with Cl, CO and an adatom, a finer k-mesh than the energies' moved an energy of adsorption by up to 0.02 eV (1.5%), a wider cell (where the site was the same) by 0.03 eV (1.7%), and more held layers by 0.04 eV (2.7%), where the percentages are of those energies' mean size.", "method": "Plane-wave PAW DFT in our DFT code. rev-vdW-DF2 made the structures and vibrations, from starts that learned potentials proposed, and r²SCAN+rVV10, optB88-vdW and RPBE are single points on those structures. optB88-vdW is close kin to rev-vdW-DF2, so their agreement shows little, and RPBE has no dispersion, so it binds large fragments too weakly. A star marks what is adsorbed. Each fragment is alone in its cell on a clean face, where a film that grows is crowded and rough. Energies are electronic, with no zero-point energy unless they say so. The slab is Pt76, with its lowest 38 atoms held, in a cell of 1.29 nm² by 25 Å, with a dipole correction. Its k-mesh is 2×2 shifted for structures and 3×3 shifted for energies, which are extrapolated from a Gaussian smearing of 0.2 eV. Each energy had a search for lower electronic states. rev-vdW-DF2's also tested for a magnet, and the other methods have spin only where it found one. Wavenumbers are with the slab held still, so by the reduced mass the stretch of a bond to one of its atoms is too low, by up to about half where that atom is much the lighter. Reactants and products are each at their lowest found, and apart, from runs that aren't among those timed here. For a metal complex that any cycle doses, a whole silane, H2, O2, O3 and N2O, that is only among the forms in which it lands from the gas. Free molecules and solids were relaxed in rev-vdW-DF2 too, in cells and meshes of their own, and each method has one cutoff for them and the slab. Atoms count as bonded within 1.22 times the sum of their covalent radii plus 0.1 Å, and hollows of different stacking aren't told apart.", "search": "The learned potential PET-MAD began 36 scans and 80 guesses with the bonds half made, and refined the lowest. Another learned potential climbed from 32 copies of the lowest tops. DFT tried 3 of the lowest paths, and a lower one may exist. Moves between sites and conformers are taken to be faster than the step. One calculator jumped between all these structures, which is the likely cause of any warning on its trajectory's energy.", "known_errors": ["Against 15 barriers of small molecules on Ru, Rh, Ir and NiAl, derived from measurements (three are those of functionals that match molecular beams, one of them RPBE), the mean absolute error was 0.41 eV (46% of the mean size) in rev-vdW-DF2, 0.50 (55%) in r²SCAN+rVV10, 0.35 (39%) in optB88-vdW and 0.16 (18%) in RPBE. On average rev-vdW-DF2 put the 7 from the gas 0.56 eV (77%) too low, the 5 splittings on the surface 0.29 eV (31%) too low and the 3 recombinations 0.28 eV (22%) too high. In rev-vdW-DF2, 29 differences between them of over 0.2 eV (0.87 on average) were 58% off, and 86% had the right sign. So rev-vdW-DF2 missed our pass mark (0.2 eV and 25%, with differences under 50% off and 85% right in sign). RPBE met it. Trends between faces are barely tested. No measured case had a halogen, a precursor or a large ligand, or was on Mo or a silicide.", "A random 162 steps were searched again on PET-MAD alone, about three times as hard and from another seed. In rev-vdW-DF2 its top was over 0.1 eV lower (about 14% of a typical barrier) in 24, and that much higher in 11. Only 10 of the lower ones were converged saddles that lead to the products, and those were at most 0.5 eV lower.", "As a test of the program alone, VASP made r²SCAN+rVV10 single points on the same structures for 1099 steps of smaller fragments without spin. Its barriers differed from our DFT code's by a mean 0.004 eV (0.6% of their mean size), and by at most 0.03."], "outcome": "On the lowest proposed path DFT couldn't converge this step's saddle, so the barrier is only an estimate, which may be too high or too low. The top is no stationary point: DFT relaxed it with its reacting coordinates held where PET-MAD's path was highest, and with springs on any other bond within the adsorbate that was about to part. ", "in_rev-vdW-DF2": {"apart": {"F*": "F to 1 Pt", "SiH2F*": "Si to 1 Pt"}, "at_the_top": {"bonds_to_the_slab_Å": {"Si2–Pt(s)": [2.34, 2.34], "H3–Pt(s)": [1.62], "F5–Pt(s)": [2.15]}, "own_bonds_Å": {"F1–Si2": 1.6, "Si2–H3": 1.78, "Si2–H4": 1.48}, "bader_charge_e": 0.35, "bader_charges_e": {"F1": -0.84, "Si2": 2.56, "H3": -0.17, "H4": -0.6, "F5": -0.6}, "work_function_eV": {"clean": 5.95, "with_it": 6.03}, "d_band_centre_of_the_bonded_atoms_when_clean_eV": -2.18, "largest_move_of_a_slab_atom_Å": 0.24, "wavenumbers_cm-1": "139i 23 93 125 168 222 306 323 347 611 771 842 920 1932 2190", "structure_Å": "F1 0.00 0.00 2.96; Si2 -0.73 1.03 1.97; H3 0.72 2.04 1.75; H4 -1.51 1.95 2.84; F5 -2.81 -0.44 1.99; Pt(s) -1.78 -0.01 0.15; Pt(s) 0.56 1.78 0.16"}}, "notes": ["SiH2F2* has no energy, as it relaxed to SiHF2* + H*."], "doubts": ["Some of these results are doubtful; see the notes after them."], "notes_on_the_results": {"doubts": ["On PET-MAD the molecule broke as it landed in 102 of 112 tries, so it probably also has a faster way to split than this one."]}, "run_times": ["a search for a fragment's poses with the learned potential PET-MAD (81 atoms): 1,021 s on 16 vCPUs (Intel Xeon).", "a search for a step's saddles with the learned potential PET-MAD (81 atoms): 4,581 s on 16 vCPUs (Intel Xeon).", "rev-vdW-DF2 search for a saddle and its ends in our DFT code, with the learned potential PET-MAD choosing the steps (81 atoms): 2,487 s on 16 vCPUs (Intel Xeon).", "rev-vdW-DF2 relaxation of a slab in our DFT code (76 atoms): 85 s on 16 vCPUs (Intel Xeon).", "rev-vdW-DF2 single point on a slab in our DFT code, with a search for lower electronic states, 3 runs (76 to 81 atoms): 26 to 1,318 s each on 16 vCPUs (AMD EPYC, Intel Xeon).", "r²SCAN+rVV10 single point on a slab in our DFT code, with a search for lower electronic states, 2 runs (76 to 81 atoms): 201 to 364 s each on 16 vCPUs (AMD EPYC, Intel Xeon).", "optB88-vdW single point on a slab in our DFT code, with a search for lower electronic states, 2 runs (76 to 81 atoms): 106 to 249 s each on 16 vCPUs (AMD EPYC, Intel Xeon).", "RPBE single point on a slab in our DFT code, with a search for lower electronic states, 2 runs (76 to 81 atoms): 82 to 88 s each on 16 vCPUs (AMD EPYC, Intel Xeon).", "searches for saddles and their ends with a learned potential, and not DFT (81 atoms): 20 s on one shared H100.", "rev-vdW-DF2 force constants of an adsorbate by finite differences in our DFT code (81 atoms): 708 s on 16 vCPUs (AMD EPYC)."]}